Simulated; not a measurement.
{"formula": "Nb3Si", "space_group": "I-4", "property": "Bader charges", "method": {"name": "r²SCAN, with Bader's analysis of the density", "program": "our DFT code", "known_error": "In our tests on over 100 crystals, our DFT code's and VASP's mean charges of an element differed by 0.01 e in the median, and by about 0.3 e at most, in perchlorates, where our DFT code's match a calculation with all the electrons."}, "notes": ["Sites are numbered by element in the order of the structure's list, and are given only where an element's atoms differ by 0.05 e or more.", "A Bader charge is not an oxidation state: in a salt it's usually smaller, and in an alloy it also counts how the atoms share the space.", "Our own script averages the atoms' charges, and gives any maximum of the density on a bond between two like atoms of a non-metal or metalloid to those atoms.", "Electrons between the atoms, as in an electride, count as an atom's unless the density has a maximum there."], "caution": "The crystal's structure or ground state is in some doubt; see the notes after the results.", "values": {"mean_charges_e": {"Nb": 0.51, "Si": -1.52}, "charges_of_unlike_sites_e": {"Nb1": 0.68, "Nb2": 0.4, "Nb3": 0.45}, "mean_basin_volumes_Å3": {"Nb": 16.6, "Si": 18.5}}, "structure": {"cell": {"a": 10.294, "c": 5.145}, "sites": [["Nb", "8g", 0.0142, 0.1428, 0.2359], ["Nb", "8g", 0.0823, 0.5968, 0.0125], ["Nb", "8g", 0.1924, 0.7166, 0.4962], ["Si", "8g", 0.0264, 0.2086, 0.7324]], "relaxed_in": "r²SCAN", "starting_structure": "a calculated one from the Materials Project"}, "ground_state": {"method": "r²SCAN", "program": "our DFT code", "energy_above_hull_meV_per_atom": 47, "magnetic_order": "none"}, "notes_on_the_results": {"notes": ["The remaining notes are on the crystal's structure and ground state.", "Another structure of this formula, a measured one (COD 2106741) in space group P4_2/n, lies 36 meV per atom below the crystal."]}, "run_times": {"this_property": ["Our DFT code, r²SCAN single point with Bader charges (16 atoms, 320 k-points): 15 s on 16 vCPUs (AMD EPYC)."]}}